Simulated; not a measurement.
{"formula": "CoSb3", "space_group": "Im-3", "property": "the optical frequencies, with the atoms that move in each", "method": {"name": "lattice dynamics at Γ, starting from the crystal as relaxed in LAK", "program": "VASP 6.6.1", "run_in": "LAK", "as_run": ["VASP calculated the vibrations at Γ from displacements in LAK, for the relaxed crystal."], "in_general": "The harmonic frequencies at the zone centre of the primitive cell are calculated in the ground state's own method and magnetic order, for a metal or an insulator. They leave out the longitudinal shift, anharmonicity and the rest of the zone, so they can't show that a crystal is stable. Against 15 or more crystals' measurements, r²SCAN's and HSE06's highest frequency was typically 2 or 3% off, more if soft. Our DFT code gives the force constants, or VASP the forces on displaced atoms, from which our own scripts take them. The scripts impose the crystal's symmetry and the acoustic sum rule, and find the modes."}, "notes": ["VASP calculated the vibrations at Γ from displacements in LAK, for the relaxed crystal."], "values": {"lowest_optical_vibration_at_Γ_in_cm⁻¹": 79, "highest_vibration_at_Γ_without_the_longitudinal_shift_in_cm⁻¹": 254}, "structure": {"cell": {"a": 9.25}, "sites": [["Co", "8c", 0.25, 0.25, 0.25], ["Sb", "24g", 0, 0.1576, 0.3348]], "relaxed_in": "LAK", "starting_structure": "a measured one from the Crystallography Open Database"}, "notes_on_the_results": {"notes": ["Optical vibrations at Γ in cm⁻¹, each with the element that has the largest share of its kinetic energy: 79 (×3, 98% Sb), 86 (×3, 100% Sb), 108 (×3, 100% Sb), 113 (80% Sb), 114 (×3, 91% Sb), 128 (×2, 100% Sb), 129 (×2, 80% Sb), 138 (×3, 96% Sb), 141 (100% Sb), 142 (×3, 100% Sb), 164 (×3, 100% Sb), 169 (×3, 89% Sb), 172 (100% Sb), 178 (×2, 100% Sb), 231 (×3, 87% Co), 237 (80% Co), 240 (×3, 89% Co), 246 (×2, 80% Co), 254 (×3, 85% Co). In a polar crystal these are the transverse frequencies.", "Each element's frequency in cm⁻¹, if one of its atoms moved in every primitive cell, all in step, with the other atoms held, as a root mean square over sites and directions: Co 228 and Sb 136. The root mean square of all the frequencies at Γ, with the three acoustic ones as zero, is 164 cm⁻¹."]}, "run_times": {"this_calculation": ["VASP, LAK forces in one displaced cell for Γ phonons, 6 runs (16 atoms, 5×5×5 k-mesh): 14 to 24 min each on 16 vCPUs, summing to 2.1 h."]}}